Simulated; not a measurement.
{"formula": "Nb6InSn", "space_group": "Pm-3", "property": "Mössbauer parameters", "of": {"nucleus": "119Sn"}, "method": {"name": "r²SCAN", "program": "dft", "known_error": "In our tests its isomer shifts missed 27 measured ones by 0.12 mm/s on average, and its splittings were typically a quarter off, and too large for tin(II)."}, "notes": ["The parameters are for atoms at rest. Velocities are for the γ ray of 23.87 keV.", "The hyperfine field rests on the calculated magnetic order, leaves out its orbital and dipolar parts, and isn't given as a value. At Sb in Pd₂MnSb it was 15% too large (Phys. Rev. C 13, OSTI 7362589).", "The isomer shift is against CaSnO₃ or SnO₂, from the density at the nucleus by a straight line that is fitted to the measured shifts of 27 sites. How well it ranks similar crystals hasn't been tested.", "The values leave out spin–orbit coupling."], "caution": "The crystal's structure or ground state is in some doubt; see the notes after the results.", "structure": {"cell": {"a": 5.307}, "sites": [["Nb", "6f", 0.2518, 0, 0.5], ["In", "1a", 0, 0, 0], ["Sn", "1b", 0.5, 0.5, 0.5]], "relaxed_in": "r²SCAN", "starting_structure": "a calculated one, made by putting other elements into a structure from the Materials Project or the Crystallography Open Database and relaxing it with the learned potential PET-OMat"}, "values": {"sites": {"Sn": {"isomer_shift_mm_per_s": 1.41, "quadrupole_splitting_mm_per_s": 0, "contact_hyperfine_field_T": null}}}, "ground_state": {"method": "r²SCAN", "program": "dft", "energy_above_hull_meV_per_atom": 20, "magnetic_order": "ferromagnetic", "kind_of_order_is_decided_in_this_method": false}, "notes_on_the_results": {"notes": ["At Sn the calculation gives a contact hyperfine field of −5.6 T, counted as positive along the crystal's net spin moment.", "By Löwdin's projections, Sn's valence shell holds 1.19 s and 2.98 p electrons. These counts move charge from anions to cations, so they compare only between sites with like neighbours, and to about 0.03 electron. In a few test crystals an s electron was worth about +3.6 mm/s of shift, and a p electron −0.4.", "The remaining notes are on the crystal's structure and ground state.", "Learned potentials relaxed some other structures of this formula and put them higher, and DFT didn't calculate them, so one may still be lower.", "The magnetic order is undecided, since the lowest states are too close to rank with confidence. DFT often gives a metal weak moments that the real one lacks, so this one's may not be real.", "The moments vanish in a run with spin–orbit coupling, so the magnetic order that is given may exist only without it."]}, "run_times": {"this_property": ["r²SCAN single point with electric field gradients, 2 runs (8 atoms, spin-polarised): 20 s (1,372 k-points) and 40 s (2,662 k-points) on 16 vCPUs (AMD EPYC).", "r²SCAN single point (8 atoms, 686 k-points, spin-polarised): 51 s on 4 vCPUs (AMD EPYC).", "Together these used 19 vCPU-minutes."]}}